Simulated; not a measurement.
{"formula": "ScPt", "space_group": "Pm-3m", "property": "electron–phonon coupling and superconductivity", "method": {"name": "An attempt at harmonic phonons and their coupling to the electrons by linear response in PBEsol, with spin–orbit coupling", "program": "dft", "known_error": "In our tests on 11 heavy superconductors it gave 0.4 to 3.4 times the measured transition temperatures, and typically 0.8 times."}, "notes": ["The second relaxation has no spin–orbit coupling.", "It's in PBEsol since the DFT code's linear response in r²SCAN doesn't take spin–orbit coupling.", "The remaining notes are on the crystal's structure and ground state.", "A real form can lie above another if it is made at high pressure or temperature. DFT can also misrank two forms, as r²SCAN puts rutile above anatase, and hcp Co above bcc."], "caution": "The crystal's structure or ground state is in some doubt; see the notes after the results.", "structure": {"cell": {"a": 3.285}, "sites": [["Sc", "1a", 0, 0, 0], ["Pt", "1b", 0.5, 0.5, 0.5]], "relaxed_in": "r²SCAN", "starting_structure": "a measured one from the Crystallography Open Database"}, "values": {"electron_phonon_coupling_lambda": null, "superconducting_temperature_K": null}, "ground_state": {"method": "r²SCAN", "program": "dft", "energy_above_hull_meV_per_atom": 15, "magnetic_order": "none"}, "notes_on_the_results": {"notes": ["No value is given. In PBEsol it has an imaginary harmonic phonon, of 1.7i meV at q = (0.2, 0.2, 0) in the reciprocal axes of the cell that is given, which is small enough to be an error of the meshes or the functional. In that phonon, Pt has 67% of the atoms' mean square displacement and Sc 33%. Of the mean square motion between Pt and its nearest neighbours (Sc), 5% is along the bonds and the rest across them. There were 3 runs, in which the phonons' mesh, the k-points and the Fermi surface's mesh stood for supercells of the following widths. At 14, 41 and 120 Å, some phonons came out imaginary between the calculated wavevectors. At 16, 49 and 137 Å, a calculated phonon was imaginary, at 1.7i meV. At 16, 65 and 137 Å, the same happened. For the linear response, the crystal was first relaxed again in PBEsol, where its volume is 2.3% smaller.", "The remaining notes are on the crystal's structure and ground state.", "The crystal lies 15 meV per atom above another structure of this formula, one from OQMD in space group Cmcm."]}, "run_times": {"this_property": ["PBEsol single point (2 atoms, 256 k-points): 5 s on 4 vCPUs (AMD EPYC).", "PBEsol relaxation, 2 runs (2 atoms): 9 s (2,916 k-points, 5 steps) and 12 s (6,912 k-points, 4 steps) on 4 vCPUs (AMD EPYC).", "PBEsol+SOC DFPT electron–phonon coupling with its ground state, Boltzmann resistivity and Eliashberg equations, stopped early after an imaginary phonon, 3 runs (2 atoms): from 11 min (1,458 k-points, 54-point q-mesh) to 92 min (20×20×20 k-mesh, 5×5×5 q-mesh) on 60 vCPUs (Intel Xeon), summing to 2.2 h.", "Together these used 133 vCPU-hours."]}}